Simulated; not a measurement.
{"formula": "CsNaPbCl6", "space_group": "P312", "property": "refractive index and optical absorption", "method": {"name": "r²SCAN+rVV10 by independent particles, moved to HSE06's gap, without excitons, local fields, phonons or spin–orbit coupling", "program": "dft", "known_error": "In our tests on 54 crystals with direct gaps over 1.2 eV, it missed the refractive index measured below the gap by 3% on average, while Abbe numbers were about a quarter too high, and absorption near the edge was often only half the measured."}, "notes": ["If p, d or f levels of Pb form a band edge, spin–orbit coupling mixes them, which can brighten a weak or forbidden transition, though not one that parity forbids.", "The onsets share the error of HSE06's gap. In our tests on 150 semiconductors to which it gave 1 to 4 eV, HSE06 missed the measured gap by 0.3 eV on average, and was up to about 1 eV too narrow in ionic ones.", "The remaining notes are on the crystal's structure and ground state.", "The gap of a halide in r²SCAN+rVV10 is typically 25 to 35% too narrow, by our tests."], "values": {"refractive_index_at_long_wavelengths": 1.7, "electronic_permittivity": 2.9, "refractive_index_at_589_nm": 1.76, "refractive_index_at_589_nm_by_polarisation": {"across c": 1.76, "along c": 1.75}, "birefringence_at_long_wavelengths": 0.003, "birefringence_at_589_nm": 0.01, "abbe_number": 13, "onset_of_direct_absorption_at_1_per_μm_eV": 3.22, "onset_above_band_gap_eV": 0.14, "onset_of_direct_absorption_at_10_per_μm_eV": 3.46, "direct_absorption_at_589_nm_per_μm": 0, "efficiency_of_an_ideal_solar_cell_0.5_μm_thick_by_direct_absorption_percent": 2.7}, "structure": {"cell": {"a": 6.918, "c": 7.555}, "sites": [["Cs", "1a", 0, 0, 0], ["Na", "1d", "1/3", "2/3", 0.5], ["Pb", "1f", "2/3", "1/3", 0.5], ["Cl", "6l", 0.3792, 0.0235, 0.6963]], "relaxed_in": "r²SCAN+rVV10", "starting_structure": "a calculated one from the Alexandria database"}, "ground_state": {"method": "r²SCAN+rVV10", "program": "dft", "energy_above_hull_meV_per_atom": 69, "magnetic_order": "none"}, "notes_on_the_results": {"notes": ["Every transition is moved up by 0.87 eV, which makes the least direct gap 3.11 eV, as in HSE06. The band gap in HSE06 is 3.09 eV, and without phonons nothing is absorbed between the two.", "The transition across r²SCAN+rVV10's least direct gap, at Γ, is forbidden or nearly so: its Kane energy 2|p|²/m is under 0.01 eV. The first transition at that point whose mean Kane energy is 1 eV or more lies 2.38 eV higher.", "The polarisations' onsets lie close together: their spread, from where one reaches 1 per μm to where all do, is 0.02 eV.", "Up to 10 eV, the mean ε₂, smoothed by 0.1 eV, has peaks of 1.8 at 3.6 eV, 9.8 at 5.7 eV and 5.2 at 9.0 eV.", "Sunlight (AM1.5G) offers 1.4 mA/cm² above the band gap of 3.09 eV, of which a film 500 nm thick on a mirror, with no reflection at its front, absorbs 1.0. With only the radiative loss of a perfect absorber with that gap, a film's efficiency would be 2.7%."]}, "run_times": {"this_property": ["HSE06 single point with band energies (9 atoms, 48 k-points, bands at 3 k-points): 31 s on 16 vCPUs (Intel Xeon).", "r²SCAN+rVV10 single point with independent-particle optics (9 atoms, 4×4×4 k-mesh, 91 bands, k·p interpolation between the k-points): 27 s on 4 vCPUs (Intel Xeon).", "r²SCAN+rVV10 single point with independent-particle optics (9 atoms, 4×4×4 k-mesh, 1 k-point for the optics, 19 empty bands): 21 s on 4 vCPUs (Intel Xeon).", "Together these used 11 vCPU-minutes."]}}